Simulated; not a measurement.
{"formula": "Np2ClF6", "space_group": "Immm", "property": "relaxed structure and formation energy", "method": {"name": "r²SCAN+U (U = 1 eV on Np)", "program": "dft", "known_error": "On 18 oxides and halides of Np and Pu in our tests, each left out of the fit of its elements' energies, it missed measured formation enthalpies by 0.04 eV per atom on average, but, partly against estimated enthalpies, it put some halides 0.05 to 0.27 too low."}, "notes": ["A learned potential took the relaxation's first steps, and DFT finished it. No distortion of lower symmetry was looked for, except any that an order of spins or orbitals brings, so the crystal may be unstable against one.", "The values with spin–orbit coupling rest on a further run, with no atom moved and the spins started along c. All the others leave it out.", "The hull is built from a list of measured and predicted phases of these elements, in the same method. Most of those were relaxed by a learned potential and then loosely by DFT, which in a few left the potential's cell as it was.", "The energies of the metals with a U, and of O₂, F₂ and Cl₂, each have a shift that is fitted to measured formation enthalpies.", "In our tests on halides, partly against estimated enthalpies, the method favoured trivalent Np too much, by up to 0.25 eV per atom, which bears on the energy above the hull.", "A label such as F1 counts that element's sites, in the structure's order.", "The formation energy is relative to Np's fitted energy, Cl₂'s fitted energy and F₂'s fitted energy.", "Our list of phases has no other structure of this formula, so none was compared.", "The moments on neptunium are the spins alone, without the orbital moment, which opposes the spin and is usually as large or larger. The real moments on neptunium, and their order, may be quite different, or they may vanish.", "Neptunium has no stable isotope, so this crystal is radioactive.", "The formation energy isn't corrected for spin–orbit coupling.", "r²SCAN+U can choose the wrong magnetic order, or give one to a crystal that really has none."], "caution": "Some of these results are doubtful; see the notes after them.", "structure": {"cell": {"a": 4.139, "b": 7.242, "c": 9.356}, "sites": [["Np", "4i", 0, 0, 0.2924], ["Cl", "2a", 0, 0, 0], ["F", "4h", 0, 0.1689, 0.5], ["F", "8l", 0, 0.3323, 0.2144]], "relaxed_in": "r²SCAN+U (U = 1 eV on Np)", "before_relaxation": {"source": "a calculated one from the Alexandria database", "space_group": "Immm", "cell": {"a": 4.144, "b": 7.371, "c": 9.327}, "sites": [["Np", "4i", 0, 0, 0.2906], ["Cl", "2a", 0, 0, 0], ["F", "4h", 0, 0.1634, 0.5], ["F", "8l", 0, 0.3344, 0.2189]]}}, "values": {"formation_energy_eV_per_atom": -3.764, "energy_above_hull_meV_per_atom": 48, "band_gap_eV": 0.0, "states_at_fermi_level_per_eV_per_atom": 0.57, "unenhanced_sommerfeld_coefficient_mJ_per_K2_per_mol_of_atoms": 1.33, "density_g_per_cm3": 7.38, "volume_Å3_per_atom": 15.58, "magnetic_order": "ferromagnetic", "kind_of_order_is_decided_in_this_method": false, "net_moment_μB_per_formula_unit": 7.0, "band_gap_with_spin_orbit_eV": 0.0, "states_at_fermi_level_with_spin_orbit_per_eV_per_atom": 0.62, "dimensions_of_bonding": 3, "is_polar": false, "nearest_neighbours_Å": {"Np–F": 2.3, "Np–Cl": 2.74}, "neighbours": {"Np": "8 F (2 at 2.30, 4 at 2.40 and 2 at 2.51 Å) and 1 Cl at 2.74 Å", "Cl": "2 Np at 2.74 Å (180° apart)", "F1": "2 Np at 2.30 Å (116° apart)", "F2": "3 Np (2 at 2.40 and 1 at 2.51 Å)"}, "shortest_distances_of_other_pairs_Å": {"Np–Np": 3.88}, "lowest_mixture_of_other_formulas": [{"formula": "NpF4", "space_group": "C2/c", "share_of_atoms": 0.556, "formation_energy_eV_per_atom": -3.96, "structure_is_from": "OQMD"}, {"formula": "NpF3", "space_group": "P6_3cm", "share_of_atoms": 0.296, "formation_energy_eV_per_atom": -4.209, "structure_is_by_analogy": true}, {"formula": "NpCl3", "space_group": "P6_3/m", "share_of_atoms": 0.148, "formation_energy_eV_per_atom": -2.461, "structure_is_from": "the Materials Project"}], "energy_above_that_mixture_meV_per_atom": 48}, "notes_on_the_results": {"notes": ["The states at the Fermi level are averaged over about 0.1 eV. Its bands overlap so little that this average may be what gives it most of them, so they and the Sommerfeld coefficient are only rough.", "Through its 1 Cl and 8 F, Np shares edges with 7 Np, and a corner with 1 Np.", "The magnetic order is undecided, since the lowest states are too close to rank with confidence.", "An order of the f orbitals strains the crystal by up to 2.1% and shifts atoms by up to 0.04 Å, which is averaged out in the structure that is given. Before that averaging, Np has 8 F at 2.25 to 2.52 Å.", "Occupations of the f shells' natural orbitals, out of 1 for each spin, with U = 1 eV on Np: Np, majority 1.00 × 2, 0.99, 0.54, 0.06, 0.04, 0.03 and minority 0.05, 0.04, 0.03 × 2, 0.02, 0.01 × 2. These 5f orbitals are found without spin–orbit coupling, which would mix them, so the real states are combinations of them.", "The electrons with a U may settle in several states, and this is the lowest that a search found in this cell. The orbitals with a U have less symmetry than the starting structure, and the atoms were free to follow. An order of f orbitals can distort a crystal far more here than it really does.", "Any gap is under 0.05 eV, as the valence and conduction bands touch or nearly do.", "With spin–orbit coupling it has no gap, as the last band that the electrons could fill and the next, of both spins together, touch. Without it there is none, as they overlap by at least 0.02 eV.", "The crystal comes out as a metal with its U, which suits insulators: a U favours moments, and an order of charges or orbitals that would open a gap can be missed."]}, "run_times": {"relaxation_and_ground_state": ["The learned potential PET-OMat, first guess at the structure, which DFT may not use (9 atoms): 11 s on 4 vCPUs (AMD EPYC).", "r²SCAN+U single point, 8 runs (9 atoms, spin-polarised): from 29 s (45 k-points, light settings) to 4.1 min (192 k-points, light settings) on 4 vCPUs (Intel Xeon), summing to 9.9 min.", "r²SCAN+U single point, 15 runs (spin-polarised): from 21 s (9 atoms, 240 k-points, light settings) to 2.8 min (18 atoms, 384 k-points) on 16 vCPUs, summing to 16 min.", "r²SCAN+U search for the lowest filling of the orbitals, 3 runs (9 atoms, 24 k-points, spin-polarised, light settings): 71 s to 3.0 min each on 4 vCPUs (Intel Xeon), summing to 7.0 min.", "r²SCAN+U relaxation, 8 runs (spin-polarised): from 83 s (9 atoms, 768 k-points, 2 steps) to 9.0 min (9 atoms, 288 k-points, 17 steps) on 16 vCPUs, summing to 42 min.", "r²SCAN+U single point with band energies, 2 runs (9 atoms, 768 k-points, spin-polarised): 40 s (bands at 418 k-points) and 71 s (bands at 20 k-points) on 16 vCPUs.", "r²SCAN+U single point with density of states (9 atoms, 135 k-points, 1,080-point k-mesh for the density of states, spin-polarised): 14 s on 16 vCPUs (AMD EPYC).", "r²SCAN+U+SOC single point with density of states (9 atoms, 135 k-points, 1,080-point k-mesh for the density of states): 3.2 min on 16 vCPUs (Intel Xeon).", "r²SCAN+U+SOC single point with band energies (9 atoms, 135 k-points, bands at 17 k-points): 52 s on 16 vCPUs (AMD EPYC).", "Together these used 18 vCPU-hours."]}}